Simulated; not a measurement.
{"film": "amorphous In–Ga–Zn oxide (In:Ga:Zn = 10:1:1)", "defect": "one added H", "series": "Added H atoms in amorphous In–Ga–Zn oxide (In:Ga:Zn = 10:1:1), from site to site", "method": "Plane-wave PAW DFT in our DFT code, at the one k-point (¼, ¼, ¼) and at the film's own fixed lattice. r²SCAN found the structures, with the middle of a smooth cutoff at 330 eV in the searches and then at 540 eV. HSE06, DD-PBE0 and HISS are single points at those structures, at 510 eV. DD-PBE0 has 1/ε∞ = 0.25 of exact exchange, by the film's calculated ε∞, and HISS is a double range-separated hybrid. An even number of electrons was relaxed without spin, and then tested for a lower magnetic state in r²SCAN, but in the hybrids only at saddles with a narrow gap. \"HSE06, relaxed\" is no single point, but has each structure converged again in HSE06. At each charge DFT relaxed starting structures about the site, and for a full shell that stayed there a learned potential proposed more. The lowest form at the site was taken, which needn't be the lowest in the cell. Where hops were searched, it then settled, step by step, into any lower minimum that it reaches with its electrons kept, either over less than 0.2 eV or, if that minimum is no hop away, by a way no higher than its lowest hop. Values are for the settled form unless they say otherwise. H was searched throughout one sphere, of radius 3.5 Å about an O, so its forms lie at different places. At +1 it's a hydroxyl. At −1 it was searched as H⁻ on metal, and separately as a hydroxyl beside two electrons that metals trap within 4.2 Å of the H, and a level takes the lower of those in each method unless it says otherwise. That second search mostly began by drawing two metals together as the O between them made way. It had no learned potential, hops or settling, so how fast its form arises is unknown, and charge 0 wasn't started from it. A formation energy has the Fermi level at the conduction edge, counts O from ½O₂ and H from ½H₂ at rest, and has Kumagai and Oba's correction for a charge's images. A level (q/q′) is the Fermi level at which those charges tie. Levels are counted from the same method's conduction edge in the perfect cell, with its atoms at rest, so a negative one is in the gap and a positive one in the band. That edge is at Γ, from a 2×2×2 mesh. Electrons that spread over more than a quarter of the atoms are the band's, and give no value. Atoms' shares and charges, lengths and harmonic wavenumbers are r²SCAN's. A free energy adds the ideal gas and three modes for each atom that comes or goes, and no other change in the film's vibrations or edges. To see whether the glass itself had relaxed, each full shell's form was undone, with any missing O put back in the best of up to 25 holes. A form one hop away wasn't, and may include such a gain. It's the end of one of the lowest few hops, and others may end lower. In, Ga and Zn count as bonded to O within 2.65, 2.35 and 2.5 Å, and to H within 2.45, 2.2 and 2.25. A bond to O is broken or made if it passes that by 0.15 Å on both sides. Coordinates are in Å from the O, the vacant site, the H or the middle of two H.", "film's_making": "The film is modelled by 7 cubic, periodic and stoichiometric cells of 177 atoms, with no surface and no hydrogen of their own. A learned potential cooled each from a melt, at 30 K/ps from 1,900 to 700 K, at no pressure. Most compositions were cooled more slowly, but those like this one then tend to crystallise. 1 more of this film's cells was dropped for beginning to crystallise. r²SCAN relaxed the cells to zero pressure, though a cube keeps a shear stress of about 1 GPa, and aged them: it put a vacancy (neutral, and +2) or a proton at each O, or a hydride beside each metal atom, relaxed, undid that and relaxed again, and kept any form that was over 0.04 eV lower with no O–O or metal–metal bond. A wider search can still find lower ones. A sputtered or ALD film isn't made so, and its structure may differ.", "known_errors": "At 34 sites r²SCAN's search was repeated with twice the effort and another seed. Of their 60 forms, 49 kept their energy within 0.05 eV. Seven came out lower, by up to 0.4 eV (about 30% of r²SCAN's gap), and four higher, by up to 0.75. Forms in five compositions were relaxed again in cells eight times as large, in r²SCAN at the lower cutoff and with no new search. Some bare vacancies then gave their electrons to the band, and fell by 0.4 to 1.5 eV (30% of r²SCAN's gap or more), so the small cell can hold forms that a film wouldn't. They were all three neutral ones whose filled level lay within 0.3 eV of the conduction edge, three of 13 from there to 0.7, and seven of nine at +1 within 0.6, but none of 13 deeper forms. With electrons kept at the defect, 39 levels moved by 0.05 eV (root mean square; 4% of that gap), and 81 formation energies by 0.06, but 20 others, in which more than five atoms move over 0.5 Å, by 0.18 (15%). At the same structures, 16 r²SCAN levels differed in VASP by 0.04 eV, and 40 formation energies by 0.07 (root mean squares; 3 and 5% of the gap). From each method's conduction edge, 29 levels lay on average 0.57 eV higher in r²SCAN than in the RPA with G₀W₀'s edge, and 0.40 higher in HSE06 (19 and 14% of G₀W₀'s gap). DD-PBE0's and HISS's differed from the RPA's by 2 and 5% of it (root mean squares), though their gaps are 17% wider. Those tests were made before the hydroxyl was searched at −1. With about twice the starts its energy stayed within 0.05 eV at 17 of 24 sites, fell at six, by up to 0.3 eV (about 25% of r²SCAN's gap), and rose at one, by 0.4. A site then also starts from the whole cell's other minima, which lowered about one in eight, by a median of 0.3 eV and up to 1.2. Others may be missed by as much. In cells eight times as large, 20 forms with two electrons trapped beside one H were relaxed again too. Five of the nine whose filled level lay over r²SCAN's conduction edge or within 0.3 eV of it gave them to the band, but none of 11 deeper ones. With their electrons kept, their levels moved by 0.05 eV (root mean square; 3% of r²SCAN's gap). With the hydroxyl, 13 r²SCAN levels differed in VASP by 0.02 eV (2% of the gap), and 11 lay on average 0.57 eV over the RPA's, HSE06's 0.36 over, DD-PBE0's 0.04 under and HISS's 0.06 over (19, 12, 1 and 2% of G₀W₀'s gap). The correction for images puts its whole charge at the H, which by a model of two point charges lowers its level by about 0.02 eV.", "lab_check": "We found no measured thermodynamic level or formation energy of this defect in an amorphous film, so those and their trends with composition are unchecked. r²SCAN and HSE06 make H a shallow donor in crystalline ZnO, In₂O₃ and β-Ga₂O₃, as H or muonium is observed to be, while DD-PBE0 and HISS put its (+1/−1) level 0.3 eV under β-Ga₂O₃'s conduction edge. In dense amorphous InGaZnO₄ each method makes the lowest H⁺ stabler than the lowest H⁻ up to the conduction edge, in all eight cells, and in HSE06 no neutral atom was stable at any of 58 sites, as measured carriers and muons imply. A hydroxyl beside two trapped electrons, which was searched after that check, is stabler than the cell's lowest H⁺ at the edge in one of them in DD-PBE0 and HISS, and in none in r²SCAN or HSE06. With no bar set, H⁻'s filled level there (at the 50 or so sites where it stood out from the valence band) was on average 27% shallower in HSE06 than a measured state that grows with H but may be OH's, and 3 to 6% deeper in HISS and DD-PBE0. Five of hydrogen's harmonic wavenumbers in crystalline ZnO and In₂O₃ were 5.3% from measured ones in r²SCAN (root mean square, with the stretches' anharmonicity taken out), which just misses our bar of 5%. HSE06's gap of amorphous InGaZnO₄ is 21% under measured ones, and DD-PBE0's and HISS's are 8 to 9% over.", "cell": {"atoms": "In60 Ga6 Zn6 O105", "side_Å": 13.24, "film's_density_g/cm³": 6.57}, "site": "cell 3, site 114, an O that was chosen at random, apart from its cell's others", "cell's_gap_eV": {"r²SCAN": 0.88, "HSE06": 1.93, "DD-PBE0": 2.62, "HISS": 2.84, "HSE06, relaxed": 2.02}, "calculated_static_permittivity_in_the_correction": 14.6, "charges": [{"charge": "+1", "starting_structures": "54, of which 7 went to another place or bonding", "hydrogen_is": "a hydroxyl", "hydrogen": [{"nearest_O_Å": 1.037, "next_O_Å": 1.43, "between_those_O_Å": 2.47, "nearest_O's_metals": "In at 2.10 Å (6 O), In at 2.20 Å (6 O), In at 2.27 Å (6 O)", "Bader_charge_e": 0.64}], "from_the_chosen_site_Å": 3.49, "film's_change": {"furthest_move": "In by 0.92 Å", "move_over_0.5_Å": "1 In and 3 O", "bonds_broken": "2 In–O, 1 Ga–O and 1 Zn–O", "bonds_made": "1 In–O"}, "atoms_within_3.5_Å_xyz": "H 0.00 0.00 0.00; O 0.79 -0.67 0.06; O -1.09 0.93 0.05; In 1.76 -0.27 -1.77; In -0.14 -2.16 1.38; O -1.96 -1.69 0.34; In -0.29 2.45 1.32; O -0.36 -0.93 -2.64; O 1.07 1.28 2.37; In 2.61 -0.06 1.28; In -2.53 0.09 1.44; O 2.79 1.15 -0.36; In -2.27 -1.38 -1.70; In -1.93 2.07 -1.46; O -1.15 -0.92 2.85; O 1.66 -1.37 2.54", "H's_wavenumbers_cm⁻¹": [2320, 1350, 1118], "formation_energy_eV": {"r²SCAN": -1.64, "HSE06": -1.43, "DD-PBE0": -1.13, "HISS": -1.01}, "of_which_the_images'_correction_in_r²SCAN_eV": 0.06, "to_add_for_a_free_energy_eV": {"for its H, against 0.05 bar of H₂": {"100 °C": 0.42}}}, {"charge": "0", "searched_without": "any start from the hydroxyl beside trapped electrons, which with one electron may be a form too, and the lowest", "starting_structures": "2, of which 2 gave electrons to the conduction band", "no_form": "r²SCAN found none here, and the hybrids weren't tried."}, {"charge": "−1", "searched_as": "H⁻ on metal", "starting_structures": "45, of which 6 went to another place or bonding and 13 gave electrons to the conduction band", "hydrogen_is": "H on metal", "hydrogen": [{"nearest_O_Å": 2.53, "its_metals": "In at 1.80 Å (4 O)", "Bader_charge_e": -0.41}], "from_the_chosen_site_Å": 2.69, "film's_change": {"furthest_move": "In by 0.35 Å"}, "atoms_within_3.5_Å_xyz": "H 0.00 0.00 0.00; In -1.35 0.94 0.73; O 0.66 2.15 1.15; O -2.21 -0.91 1.15; In 0.51 0.02 -2.62; O 2.22 -1.01 1.14; O 1.85 -1.16 -1.59; In 1.12 -2.49 0.13; O 0.07 1.97 -1.91; O -1.60 -0.33 -2.24; In 1.77 0.66 2.44; In 1.55 2.63 -0.69; O 0.10 -0.63 3.26; O -0.43 -2.94 1.59; In 3.35 -0.11 -0.46; O -0.46 -3.28 -1.06", "H's_wavenumbers_cm⁻¹": [1478, 734, 587], "highest_filled_Kohn–Sham_level_with_over_8%_on_H,_where_near_or_over_the_valence_edge_eV": {"r²SCAN": -0.72, "HSE06": -1.5, "DD-PBE0": -2.17, "HISS": -2.26, "HSE06, relaxed": -1.63}, "formation_energy_eV": {"r²SCAN": 1.55, "HSE06": 1.41, "DD-PBE0": 1.1, "HISS": 0.98, "HSE06, relaxed": 1.36}, "of_which_the_images'_correction_in_r²SCAN_eV": 0.1, "to_add_for_a_free_energy_eV": {"for its H, against 0.05 bar of H₂": {"100 °C": 0.29, "250 °C": 0.41}}}, {"charge": "−1", "searched_as": "a hydroxyl beside two trapped electrons", "starting_structures": "100, of which 75 gave electrons to the conduction band, 4 went to another place or bonding and 1 trapped their charge elsewhere in the film", "hydrogen_is": "a hydroxyl", "hydrogen": [{"nearest_O_Å": 0.97, "next_O_Å": 2.33, "between_those_O_Å": 3.17, "nearest_O's_metals": "Ga at 2.00 Å (6 O), In at 2.17 Å (4 O)", "Bader_charge_e": 0.58}], "trapped_electrons": {"of_the_highest_filled_level": "In with 4 O has 19% (and gains 0.63 e), Zn with 2 O has 17% (and gains 0.42 e)", "closest_of_those_metals": "In–Zn at 2.57 Å, against 3.54 in the perfect film"}, "from_the_chosen_site_Å": 2.46, "film's_change": {"furthest_move": "O by 1.38 Å", "move_over_0.5_Å": "2 O, 1 Zn and 1 In", "bonds_broken": "1 In–O and 3 Zn–O", "bonds_made": "3 In–O"}, "atoms_within_3.5_Å_xyz": "H 0.00 0.00 0.00; O -0.17 0.34 0.89; O -0.12 0.49 -2.27; In -0.36 2.48 0.61; Ga 0.02 -0.88 2.46; O 1.04 -2.06 1.33; O -2.27 1.47 -0.32; O -1.61 -1.96 -0.99; Ga -0.33 -2.78 0.15; In -2.70 -0.62 0.48; O 0.97 -2.47 -1.31; O -1.51 -2.13 1.61; In 2.60 -1.72 -0.12; In -0.35 -1.52 -2.81; O 1.56 0.20 3.12", "H's_wavenumbers_cm⁻¹": [3664, 944, 576], "trapped_electrons'_Kohn–Sham_level_eV": {"r²SCAN": -0.11, "HSE06": -0.64, "DD-PBE0": -1.28, "HISS": -1.12, "HSE06, relaxed": -0.93}, "formation_energy_eV": {"r²SCAN": 1.05, "HSE06": 1.08, "DD-PBE0": 0.78, "HISS": 1.02, "HSE06, relaxed": 0.95}, "of_which_the_images'_correction_in_r²SCAN_eV": 0.05, "to_add_for_a_free_energy_eV": {"for its H, against 0.05 bar of H₂": {"100 °C": 0.44}}, "relaxed_at_+1,_in_r²SCAN_at_the_lower_cutoff": {"over_the_form_given_at_+1_eV": 0.31, "film's_furthest_atom_from_its_first_place_Å": 0.57}}], "level_(+1/−1)_from_the_conduction_edge_eV": {"r²SCAN": 1.34, "HSE06": 1.26, "DD-PBE0": 0.96, "HISS": 1.0}, "that_level_with_each_form_at_−1_eV": {"searched as H⁻ on metal": {"r²SCAN": 1.59, "HSE06": 1.42, "DD-PBE0": 1.12, "HISS": 1.0}, "searched as a hydroxyl beside two trapped electrons": {"r²SCAN": 1.34, "HSE06": 1.26, "DD-PBE0": 0.96, "HISS": 1.02}}, "stable_charge_at_the_conduction_edge,_before_any_hop": {"r²SCAN": "+1", "HSE06": "+1", "DD-PBE0": "+1", "HISS": "+1"}, "those_methods_agree_on_it": true, "notes": ["At charge +1, relaxing in HSE06 led to another structure, with a move of 0.5 Å, so that has no value.", "At charge +1, the film doesn't go back once the defect is undone, but in r²SCAN stays 0.11 eV over where it began.", "In the second form at −1, in r²SCAN, the highest filled level lies over the conduction edge or within 0.3 eV of it, so in a larger cell the band may take its electrons.", "In the second form at −1, the film doesn't go back once the defect is undone, but in r²SCAN stays 0.22 eV over where it began."], "note_on_the_runs": "A run of rough relaxations has up to four, with the time of all and the steps of the longest.", "run_times": ["rough r²SCAN relaxations of a search, in our DFT code, 32 runs (177 to 178 atoms): 54 to 637 s each on 8 vCPUs (AMD EPYC, Intel Xeon).", "relaxations with a learned potential, and not DFT, 2 runs (178 atoms): 7 to 8 s each on one shared H100.", "r²SCAN relaxation and single point, in our DFT code, 6 runs (177 to 178 atoms): 251 to 680 s each on 8 vCPUs (AMD EPYC, Intel Xeon).", "single points in HSE06, DD-PBE0, HISS, with the search for lower states, in our DFT code, 3 runs (177 to 178 atoms): 40 to 41 s each on one H200.", "HSE06 relaxation and single point, in our DFT code, 3 runs (177 to 178 atoms): 21 to 22 s each on one H200.", "r²SCAN force constants by finite differences, in our DFT code, 3 runs (178 atoms): 311 to 1,434 s each on 8 vCPUs (AMD EPYC, Intel Xeon).", "the molecule H₂ in each method, in our DFT code (2 atoms): 65 s on one H200.", "rough r²SCAN relaxations of a search, in our DFT code, 27 runs (177 to 178 atoms): 224 to 2,749 s each on 4 vCPUs (AMD EPYC, Intel Xeon).", "single points in HSE06, DD-PBE0, HISS, with the search for lower states, in our DFT code (178 atoms): 61 s on one H100.", "HSE06 relaxation and single point, in our DFT code (178 atoms): 42 s on one H100.", "single points in r²SCAN, HSE06, DD-PBE0, HISS, with the search for lower states, in our DFT code (177 atoms): 129 s on one H200.", "single points in HSE06, with the search for lower states, in our DFT code (177 atoms): 39 s on one H200."]}